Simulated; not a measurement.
{"formula": "Sc4PtCu3", "space_group": "P4/mmm", "property": "orbital make-up of the electronic states", "method": {"name": "r²SCAN, with Löwdin's projections of the states", "program": "our DFT code", "known_error": "In our tests on 61 crystals, our DFT code and VASP agreed within 0.05 eV on a centre and 1 point on a share nine times in ten, but another choice of orbitals often changes a share by 10 to 60% of itself, and typically moves a centre by 0.1 eV, or by 0.3 for an early metal's d and 0.7 for a metal's p."}, "notes": ["Our DFT code projects the states on free atoms' orbitals, made orthogonal by Löwdin's method, and our own script averages over energy, so counts and shares are approximate.", "A shell's centre is the mean energy of the middle 80% of its filled states, over all its element's atoms, and its marks are the means around their 10% and 90% points. Its count includes its share of the bonds, so a formally empty shell has one too.", "Energies are from the Fermi level, and states are counted down to −12 eV, or −17 for Sc 3d. A shell may have gaps between its marks, so its centre is a mean and needn't be a level. Weight in a distant band can pull a mark far out, and the centre too.", "Densities of states are of both spins, and are converged to about 5%, except beside narrow peaks and in dips. Those at the Fermi level are averaged over about 0.1 eV, so beside a steep edge they take in its tail.", "The rest of the states lies in shells that aren't named, such as most elements' outer s, or in no orbital, as between the atoms. Most metals' empty p shells aren't projected on, so their neighbours' counts and shares take in part of that weight.", "The d shell of Sc is wide enough to take in part of the neighbours' states, so its weight in the filled states and at the Fermi level can be too high.", "These states are calculated without spin–orbit coupling, which would split Pt 5d."], "values": {"filled_shells": {"Sc 3d": {"electrons_per_atom": 1.9, "centre_eV": -2.16, "lower_mark_eV": -4.5, "upper_mark_eV": -0.3}, "Pt 5d": {"electrons_per_atom": 9.0, "centre_eV": -3.98, "lower_mark_eV": -4.7, "upper_mark_eV": -2.7}, "Cu 3d": {"electrons_per_atom": 9.7, "centre_eV": -3.29, "lower_mark_eV": -3.9, "upper_mark_eV": -2.7}}, "states_at_the_fermi_level_per_eV_per_atom": 0.66, "mean_states_per_eV_per_atom_in_ranges_from_the_fermi_level": {"−1.5 to 0 eV": 0.55, "−0.3 to 0 eV": 0.65, "0 to 0.3 eV": 0.67, "0 to 1.5 eV": 0.86}, "shares_at_the_fermi_level_percent": {"Sc 3d": 58, "Cu 3d": 7, "Pt 5d": 3, "the rest": 31}, "states_at_the_fermi_level_per_eV_per_atom_of_its_element": {"Sc 3d": 0.77, "Pt 5d": 0.18, "Cu 3d": 0.12}}, "structure": {"cell": {"a": 4.596, "c": 6.487}, "sites": [["Sc", "4i", 0, 0.5, 0.2511], ["Pt", "1a", 0, 0, 0], ["Cu", "1b", 0, 0, 0.5], ["Cu", "1c", 0.5, 0.5, 0], ["Cu", "1d", 0.5, 0.5, 0.5]], "relaxed_in": "r²SCAN", "starting_structure": "a calculated one from the Alexandria database"}, "ground_state": {"method": "r²SCAN", "program": "our DFT code", "energy_above_hull_meV_per_atom": 7, "magnetic_order": "none"}, "notes_on_the_results": {"notes": ["Within 1.5 eV of the Fermi level the density of states, per eV and atom and averaged over about 0.1 eV, is highest (1.48) at the upper end of that range. Within 1.5 eV of the Fermi level it is lowest (0.29) at the lower end of that range.", "The remaining notes are on the crystal's structure and ground state.", "The crystal lies 7 meV per atom above another structure of this formula, one built by analogy with a form of Sc₄Ni₃Pt, in space group R-3m."]}, "run_times": {"this_property": ["Our DFT code, r²SCAN single point with density of states (8 atoms, 384 k-points, 1,960-point k-mesh for the density of states): 49 s on 4 vCPUs (AMD EPYC)."]}}